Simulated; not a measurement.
{"formula": "Cu2C3S3", "space_group": "P-1", "property": "lattice thermal conductivity", "of": {"temperature_K": 300}, "method": {"name": "the phonons' Boltzmann equation with three-phonon, four-phonon and isotope scattering but none by electrons, and wave-like tunnelling between branches, on forces from r²SCAN", "program": "The DFT code, phono3py 4.13 and FourPhonon 1.3, with our own scripts for the force constants", "known_error": "In our test on six metals, against the lattice's part in published calculations that have the electrons' scattering, three came within 15% and three were about 2 to 4 times too high, and four carbides and nitrides that we checked for their high values were 4 to 9 times too high."}, "notes": ["The crystal is taken as perfectly ordered, and any mixing of its elements on one kind of site, as in a solid solution, would usually lower the conductivity, and greatly if their masses differ widely.", "The conductivity is a mean over directions, for the perfect lattice as it is at 0 K, whether or not that survives to this temperature.", "The force constants were fitted to the forces in 142 randomly displaced supercells, without the long-range forces of Born charges, which need a gap.", "In r²SCAN the crystal has no gap, or one of under 0.1 eV. Heat that electrons carry, which is most of a good metal's, is left out, and so is their scattering of phonons. In our test, InAs, InSb and black phosphorus, whose calculated gaps are under 0.1 eV, came within 13% of their measured conductivities. Cu, TiC and θ-TaN came within 15% of the lattice's part in published calculations that have that scattering, but W was 4 times as high. Al was about 2 to 3.5 times as high as published even without it. TiN, HfN, TaC and NbC, which were checked for their high values, were 4 to 9 times as high as published lattice parts.", "The strongest bonds set the cubic forces' share, which says little of a loosely held atom.", "The carriers' medians are weighted by the heat that each mode carries, and that of the free path needn't be the product of the other two. These medians follow whichever modes still carry the heat, so more scattering can raise them.", "The carriers' speed along a direction is only its part that way, and the figures that name no direction are of the mean.", "Branches are counted from the lowest at each wavevector.", "The phonons' mesh has 637 wavevectors, and a listed mode's share of the heat is that of all its equivalent wavevectors together. The modes nearest Γ also stand for the longer waves that the mesh misses, so their shares, and those of the lowest frequencies, depend on the mesh. The four-phonon rates are sampled at random, so the lifetime and share of a mode that is scattered mostly that way can be far off.", "Tunnelling between branches is in the conductivity, and is left out of the shares of the heat and of the medians.", "The grains' walls are taken to scatter every phonon. The values by axis within one grain have the bulk crystal's tunnelling.", "An element's sites are numbered in the order in which the structure lists them.", "The heat capacity and the diffusivity too are the vibrations' alone.", "The supercells' electrons are smeared by 0.2 eV, which weakens any anomaly that comes from the Fermi surface.", "Wavevectors q are in the reciprocal axes of the conventional cell.", "The remaining notes are on the crystal's structure and ground state.", "r²SCAN puts Cu's and Ag's filled d levels too high, so such a compound's gap is typically 0.6 to 1.1 eV too narrow, and can close."], "caution": "Some of these results are doubtful; see the notes after them.", "structure": {"cell": {"a": 3.878, "b": 8.24, "c": 8.318, "alpha": 63.42, "beta": 83.74, "gamma": 83.48}, "sites": [["Cu", "1a", 0, 0, 0], ["Cu", "1f", 0.5, 0, 0.5], ["Cu", "2i", 0.2037, 0.6289, 0.4761], ["C", "2i", 0.306, 0.5927, 0.09], ["C", "2i", 0.3808, 0.6832, 0.9039], ["C", "2i", 0.4288, 0.4109, 0.1848], ["S", "2i", 0.0436, 0.7063, 0.1981], ["S", "2i", 0.2358, 0.9118, 0.7845], ["S", "2i", 0.3563, 0.2994, 0.4208]], "relaxed_in": "r²SCAN", "starting_structure": "a calculated one from the Open Quantum Materials Database"}, "values": {"conductivity_W_per_m_K": 1.3, "conductivity_by_axis_W_per_m_K": {"a": 0.83, "b": 1.7, "c": 1.3}, "principal_conductivities_W_per_m_K": [0.68, 1.4, 1.9], "isotopically_pure_conductivity_W_per_m_K": 1.3, "conductivity_in_100_nm_grains_W_per_m_K": 1.2, "conductivity_by_axis_within_one_100_nm_grain_W_per_m_K": {"a": 0.69, "b": 1.4, "c": 1.2}, "frequency_below_which_heat_is_carried_in_100_nm_grains_cm-1": {"50%": 74, "90%": 274}, "percent_of_heat_by_the_lowest_three_branches_in_100_nm_grains": 43, "lattice_thermal_diffusivity_mm2_per_s": 0.68, "isochoric_heat_capacity_MJ_per_m3_K": 1.96, "heat_carriers": {"median_free_path_nm": 3.7, "median_speed_km_per_s": 2.4, "median_lifetime_ps": 1.7, "percent_of_heat_capacity_that_carries_half_the_heat": 1.9}, "heat_carriers_along_the_best_direction": {"median_speed_km_per_s": 2.3, "median_lifetime_ps": 1.4, "percent_of_heat_capacity_that_carries_half_the_heat": 1.1}, "heat_carriers_along_the_worst_direction": {"median_speed_km_per_s": 1.9, "median_lifetime_ps": 4.6, "percent_of_heat_capacity_that_carries_half_the_heat": 0.22}, "frequency_below_which_heat_is_carried_cm-1": {"50%": 53, "90%": 257}, "percent_of_heat_by_frequency_cm-1": {"0 to 50": 48, "50 to 100": 17, "100 to 150": 13, "150 to 200": 7, "200 to 250": 4, "250 to 300": 4, "300 to 350": 2, "over 350": 5}, "percent_of_heat_by_branch": {"1": 22, "2": 20, "3": 9, "4": 5, "5": 3, "6": 3, "7 to 48": 39}, "modes_that_carry_the_most_heat": [{"branch": 1, "at": "q = (1/13, 0, 0)", "equivalent_wavevectors": 2, "frequency_cm-1": 14, "speed_km_per_s": 4.3, "lifetime_ps": 26, "percent_of_heat": 5.4}, {"branch": 1, "at": "q = (1/13, 1/7, 1/7)", "equivalent_wavevectors": 2, "frequency_cm-1": 20, "speed_km_per_s": 4.7, "lifetime_ps": 23, "percent_of_heat": 4.7}, {"branch": 2, "at": "q = (1/13, 0, 0)", "equivalent_wavevectors": 2, "frequency_cm-1": 19, "speed_km_per_s": 2.8, "lifetime_ps": 37, "percent_of_heat": 3.2}, {"branch": 2, "at": "q = (1/13, 1/7, 1/7)", "equivalent_wavevectors": 2, "frequency_cm-1": 23, "speed_km_per_s": 3.6, "lifetime_ps": 18, "percent_of_heat": 2.3}, {"branch": 1, "at": "q = (0, 1/7, 0)", "equivalent_wavevectors": 2, "frequency_cm-1": 8, "speed_km_per_s": 2.1, "lifetime_ps": 52, "percent_of_heat": 2.2}, {"branch": 1, "at": "q = (0, 1/7, 1/7)", "equivalent_wavevectors": 2, "frequency_cm-1": 12, "speed_km_per_s": 2.3, "lifetime_ps": 23, "percent_of_heat": 1.2}, {"branch": 2, "at": "q = (0, 1/7, 0)", "equivalent_wavevectors": 2, "frequency_cm-1": 22, "speed_km_per_s": 3.0, "lifetime_ps": 11, "percent_of_heat": 1.0}, {"branch": 4, "at": "q = (0, 1/7, 1/7)", "equivalent_wavevectors": 2, "frequency_cm-1": 43, "speed_km_per_s": 5.2, "lifetime_ps": 3.7, "percent_of_heat": 1.0}], "heat_capacity_weighted_anharmonic_linewidth_percent_of_frequency": 6.8, "cubic_forces_at_classical_thermal_displacements_percent_of_harmonic": 13, "four_phonon_percent_of_heat_carrying_phonons_scattering": 19, "tunnelling_percent_of_conductivity": 25}, "ground_state": {"method": "r²SCAN", "program": "dft", "energy_above_hull_meV_per_atom": 177, "magnetic_order": "none"}, "notes_on_the_results": {"notes": ["The direction of the lowest principal value lies 22° from a.", "The conductivity would be 23% higher without four-phonon scattering, and 1% lower in the relaxation-time approximation.", "Our own correction for the longest sound waves, which phono3py's mesh samples poorly, gives 9% of the conductivity.", "Tunnelling isn't calculated again for the mean values without four-phonon scattering, with one isotope of each element and in grains, but is held at 0.34 W/(m K).", "By the fitted force constants, the lowest optical mode at Γ is 37 cm⁻¹, with 77% of its kinetic energy on Cu (62% on Cu3 and 12% on Cu1) and 19% on S (12% on S1); and the lowest mode of the waves that double the cell, at q = (0, 0, 1/2), is 12 cm⁻¹, with 71% of its kinetic energy on Cu (59% on Cu3 and 13% on Cu2) and 27% on S (17% on S3). Under 40 cm⁻¹ the fit can be off by tens of cm⁻¹, and can hide a weak instability.", "At 300 K its phonons are strongly damped. Heat then also shifts their frequencies, which is left out, and can change the value by a third or more.", "A separate calculation of its harmonic spectrum, by frozen waves, found no imaginary mode at its own wavevectors."]}, "run_times": {"this_property": ["Drawing of randomly displaced supercells: 3 s on 4 vCPUs (AMD EPYC).", "r²SCAN single point, 146 runs: from 18 s (48 atoms, 3×3×3 k-mesh) to 98 s (80 atoms, 48 k-points) on 16 vCPUs (AMD EPYC), summing to 88 min.", "phono3py and FourPhonon, phonon Boltzmann transport with three-phonon scattering and randomly sampled four-phonon processes, after a fit of force constants to given forces (16 atoms, 637 three-phonon q-points): 14 min on 16 vCPUs (AMD EPYC).", "Together these used 27 vCPU-hours."]}}